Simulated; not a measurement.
{"formula": "Li2PbGeS4", "space_group": "I-42m", "property": "the gap and the moments in HISS, a hybrid with two range separations", "method": {"name": "a middle-range hybrid, starting from the crystal as relaxed in r²SCAN", "program": "dft", "run_in": "HISS", "in_general": "HISS has exact exchange only at middle range (Lucero et al., 2012). Spin–orbit coupling and zero-point motion are left out. Allowing for those, in our tests it usually beat HSE06 in main-group semiconductors above 1.5 eV (tetrahedral ones mostly within 0.3), copper and silver halides, and wide-gap ionic crystals, though there it stays too narrow. Narrower gaps were too wide, and transition-metal oxides' by up to 3 eV. The DFT code gives the levels and the moments, and our own scripts find the band edges among them.", "caveats": ["Spin–orbit coupling, which is left out, may narrow this gap. In our tests on 186 insulators with lead, pooled over methods from PBE and r²SCAN to hybrids and G₀W₀, it took 0.3 eV off the gap in the median, and up to 1.4.", "The authors of HISS fitted its three parameters partly to the band gaps of a small set of solids, and this crystal may have been among them."]}, "notes": ["The DFT code calculated the crystal as relaxed in r²SCAN, with no atom moved, in HISS, which has exact exchange only at middle range, on PBE: at most 36%, where two electrons are 0.8 Å apart, and none where they meet or are far apart."], "structure": {"cell": {"a": 6.523, "c": 7.871}, "sites": [["Li", "4d", 0, 0.5, 0.25], ["Pb", "2a", 0, 0, 0], ["Ge", "2b", 0, 0, 0.5], ["S", "8i", 0.197, 0.197, 0.3388]], "relaxed_in": "r²SCAN", "starting_structure": "a measured one from the Crystallography Open Database"}, "values": {"band_gap_by_HISS_in_eV": 3.38, "excess_of_the_least_direct_gap_over_the_band_gap_by_HISS_in_eV": 0.04}, "notes_on_the_results": {"notes": ["Band gap (HISS): 3.38 eV, indirect, from the zone-boundary point k = (0.5, 0, 0.5) to a point near k = (0.73, 0, 0.09). The least direct gap is 3.42 eV, at a point near k = (0.69, 0, 0.17). Spin–orbit coupling, which is left out, may narrow this gap. In our tests on 186 insulators with lead, pooled over methods from PBE and r²SCAN to hybrids and G₀W₀, it took 0.3 eV off the gap in the median, and up to 1.4. r²SCAN's own gap is 2.64 eV, from the zone-boundary point k = (0.5, 0, 0.5) to a point near k = (0.29, 0.29, 0.57), and its least direct gap is 2.69 eV. Here k is in the reciprocal axes of the conventional cell."]}, "run_times": {"this_calculation": ["HISS single point with band energies (8 atoms, 75 k-points, bands at 9 k-points): 49 s on 16 vCPUs (AMD EPYC)."]}}